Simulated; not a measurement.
{"formula": "Mg2Au3Al", "space_group": "Cmmm", "property": "surface energy and work function", "of": {"face": "(0 1 0)", "termination": "Mg, with Au at 0.26 Å beneath it as cut"}, "method": {"name": "r²SCAN on a slab", "program": "dft", "known_error": "In our r²SCAN tests, work functions were 0.2 eV too low on average and up to 0.7 (37 faces of 16 crystals), and five elements' mean surface energies within 21% of measurement; compounds' are untested."}, "notes": ["The surface stress is rough: in our test on one face of a metal, it went from 0.8 to 1.9 N/m with the mesh and the thickness.", "The cut breaks 27.2 Mg–Au (2.90 Å) and 13.6 Mg–Mg (3.13 Å) bonds per nm², for the two new faces together.", "The slab is bare and stoichiometric. A learned potential (PET-OMat) chose its cut and starting positions, from which r²SCAN relaxed it. A reconstruction may have been missed, and no other thickness was tried.", "The values leave out spin–orbit coupling."], "values": {"surface_energy_J_per_m2": 0.83, "work_function_eV": 3.99, "tensile_surface_stress_averaged_over_directions_N_per_m": 1.8, "outer_atoms_move_out_from_slab_middle_A": {"Mg": 0.0}}, "structure": {"cell": {"a": 4.556, "b": 13.851, "c": 3.234}, "sites": [["Mg", "4i", 0, 0.3277, 0], ["Au", "2c", 0.5, 0, 0.5], ["Au", "4j", 0, 0.1536, 0.5], ["Al", "2a", 0, 0, 0]], "relaxed_in": "r²SCAN", "starting_structure": "a calculated one from the Alexandria database", "slab": {"atoms": 12, "thickness_A": 13.9, "surface_cell": {"a": 3.23, "b": 4.56, "gamma": 90.0}}}, "ground_state": {"method": "r²SCAN", "program": "dft", "energy_above_hull_meV_per_atom": 26, "magnetic_order": "none"}, "run_times": {"this_property": ["The learned potential PET-OMat, first guess at the structure, which DFT may not use (6 atoms): 7 s on 4 vCPUs (AMD EPYC).", "The learned potential PET-OMat, screening and relaxations of candidate slabs, 3 runs (at most 112 atoms): from 41 s (1 face) to 3.1 min (13 faces) on 16 vCPUs, summing to 4.5 min.", "r²SCAN relaxation in a fixed cell, 6 runs (cell with vacuum, 4 steps): from 23 s (12 atoms, 96 k-points) to 2.4 min (60 atoms, 24 k-points) on 16 vCPUs, summing to 7.3 min.", "r²SCAN single point (12 atoms, 204 k-points, cell with vacuum): 57 s on 4 vCPUs (Intel Xeon).", "r²SCAN single point, 10 runs: from 8 s (6 atoms, 2,040 k-points) to 2.7 min (60 atoms, 54 k-points, cell with vacuum) on 16 vCPUs, summing to 9.6 min.", "Together these used 5.8 vCPU-hours.", "These runs were for 6 cuts of its faces together."]}}